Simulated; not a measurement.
{"series": "H going under Rh(111)", "what_changes": "the coverage", "about": "These values are gathered from the members' own records, and the series may have further members that aren't given here. A pair of members is compared in the methods that have both. The methods disagree on it if two put it in opposite orders, each by more than any stated margin, and it's otherwise too close to tell if one is within that margin. Signs are counted likewise. A percentage is null where the mean size is within the margin. Agreement between methods doesn't show that they're right.", "quantities": [{"quantity": "the shallow state's energy over that on the face, in eV", "methods_and_checks": ["Plane-wave PAW DFT in VASP 6.6.1, with its usual datasets at 450 eV. rev-vdW-DF2 made the structures, from the proposals of the learned potential PET-MAD. RPBE, BEEF-vdW and r²SCAN+rVV10 are single points on those, with all lengths scaled to each one's own lattice. The face is an ideal one, in a small cell with no other defect, and energies are electronic unless they say otherwise. The shallow zone is the first 2 to 3 Å under the face, and the deep one the next as many. The values are for one atom going under, while any others stay on the face. Our check against measurements, mostly quoted ones, had only lone atoms in pure metals, with no halogen and only two on a lattice site. It added the interstitials' zero-point energies. For the deepest H's energy against the enthalpy of solution in the bulk, in 14 cases (H), rev-vdW-DF2 was off by a mean 0.11 eV (24% of their mean size), and by 21% in the changes between them, which met our mark. The first figure is 42% in RPBE, 52% in BEEF-vdW and 23% in r²SCAN+rVV10. For the face's state against the deepest, beside the enthalpy of segregation, in 15 cases (C, S, Si and H), rev-vdW-DF2 was off by a mean 0.29 eV (23% of their mean size), and by 56% in the changes between them, which missed our mark. The first figure is 25% in RPBE, 25% in BEEF-vdW and 30% in r²SCAN+rVV10. Those on a lattice site were off by 0.70 eV (50%) and 0.75 eV (79%), against measurements that we had marked beforehand as weak. For the barriers against measured ones, most of which are of diffusion in the bulk and were set beside the inner hop's, in 15 cases (C, H, N and O), rev-vdW-DF2 was off by a mean 0.24 eV (18% of their mean size), and by 34% in the changes between them, which missed our mark. The first figure is 17% in RPBE, 19% in BEEF-vdW and 19% in r²SCAN+rVV10."], "members": [{"member": "1.8 on each nm²", "rev-vdW-DF2": 0.76, "RPBE": 0.68, "BEEF-vdW": 0.69, "r²SCAN+rVV10": 0.79}, {"member": "10.6 on each nm²", "rev-vdW-DF2": 0.7, "RPBE": 0.62, "BEEF-vdW": 0.62, "r²SCAN+rVV10": 0.73}, {"member": "14.2 on each nm²", "rev-vdW-DF2": 0.68, "RPBE": 0.6, "BEEF-vdW": 0.6, "r²SCAN+rVV10": 0.71}], "agreement": {"margin": 0.05, "all methods": {"on_each_member's_sign": {"agree": 3, "disagree": 0}, "on_each_pair's_order": {"agree": 2, "disagree": 0, "too_close_to_tell": 1}}, "RPBE against rev-vdW-DF2": {"on_each_member's_sign": {"agree": 3, "disagree": 0}, "on_each_pair's_order": {"agree": 2, "disagree": 0, "too_close_to_tell": 1}, "mean_difference": -0.08, "mean_absolute_difference_as_percent_of_the_mean_size": 11.2, "mean_absolute_difference_in_changes_between_members_as_percent_of_their_mean_size": 0.0}, "BEEF-vdW against rev-vdW-DF2": {"on_each_member's_sign": {"agree": 3, "disagree": 0}, "on_each_pair's_order": {"agree": 2, "disagree": 0, "too_close_to_tell": 1}, "mean_difference": -0.0767, "mean_absolute_difference_as_percent_of_the_mean_size": 10.7, "mean_absolute_difference_in_changes_between_members_as_percent_of_their_mean_size": 12.5}, "r²SCAN+rVV10 against rev-vdW-DF2": {"on_each_member's_sign": {"agree": 3, "disagree": 0}, "on_each_pair's_order": {"agree": 2, "disagree": 0, "too_close_to_tell": 1}, "mean_difference": 0.03, "mean_absolute_difference_as_percent_of_the_mean_size": 4.2, "mean_absolute_difference_in_changes_between_members_as_percent_of_their_mean_size": 0.0}}}, {"quantity": "the deep state's energy over that on the face, in eV", "methods_and_checks": ["Plane-wave PAW DFT in VASP 6.6.1, with its usual datasets at 450 eV. rev-vdW-DF2 made the structures, from the proposals of the learned potential PET-MAD. RPBE, BEEF-vdW and r²SCAN+rVV10 are single points on those, with all lengths scaled to each one's own lattice. The face is an ideal one, in a small cell with no other defect, and energies are electronic unless they say otherwise. The shallow zone is the first 2 to 3 Å under the face, and the deep one the next as many. The values are for one atom going under, while any others stay on the face. Our check against measurements, mostly quoted ones, had only lone atoms in pure metals, with no halogen and only two on a lattice site. It added the interstitials' zero-point energies. For the deepest H's energy against the enthalpy of solution in the bulk, in 14 cases (H), rev-vdW-DF2 was off by a mean 0.11 eV (24% of their mean size), and by 21% in the changes between them, which met our mark. The first figure is 42% in RPBE, 52% in BEEF-vdW and 23% in r²SCAN+rVV10. For the face's state against the deepest, beside the enthalpy of segregation, in 15 cases (C, S, Si and H), rev-vdW-DF2 was off by a mean 0.29 eV (23% of their mean size), and by 56% in the changes between them, which missed our mark. The first figure is 25% in RPBE, 25% in BEEF-vdW and 30% in r²SCAN+rVV10. Those on a lattice site were off by 0.70 eV (50%) and 0.75 eV (79%), against measurements that we had marked beforehand as weak. For the barriers against measured ones, most of which are of diffusion in the bulk and were set beside the inner hop's, in 15 cases (C, H, N and O), rev-vdW-DF2 was off by a mean 0.24 eV (18% of their mean size), and by 34% in the changes between them, which missed our mark. The first figure is 17% in RPBE, 19% in BEEF-vdW and 19% in r²SCAN+rVV10."], "members": [{"member": "1.8 on each nm²", "rev-vdW-DF2": 0.88, "RPBE": 0.8, "BEEF-vdW": 0.8, "r²SCAN+rVV10": 0.92}, {"member": "10.6 on each nm²", "rev-vdW-DF2": 0.79, "RPBE": 0.72, "BEEF-vdW": 0.72, "r²SCAN+rVV10": 0.83}, {"member": "14.2 on each nm²", "rev-vdW-DF2": 0.75, "RPBE": 0.69, "BEEF-vdW": 0.68, "r²SCAN+rVV10": 0.79}], "agreement": {"margin": 0.05, "all methods": {"on_each_member's_sign": {"agree": 3, "disagree": 0}, "on_each_pair's_order": {"agree": 2, "disagree": 0, "too_close_to_tell": 1}}, "RPBE against rev-vdW-DF2": {"on_each_member's_sign": {"agree": 3, "disagree": 0}, "on_each_pair's_order": {"agree": 2, "disagree": 0, "too_close_to_tell": 1}, "mean_difference": -0.07, "mean_absolute_difference_as_percent_of_the_mean_size": 8.7, "mean_absolute_difference_in_changes_between_members_as_percent_of_their_mean_size": 15.4}, "BEEF-vdW against rev-vdW-DF2": {"on_each_member's_sign": {"agree": 3, "disagree": 0}, "on_each_pair's_order": {"agree": 2, "disagree": 0, "too_close_to_tell": 1}, "mean_difference": -0.0733, "mean_absolute_difference_as_percent_of_the_mean_size": 9.1, "mean_absolute_difference_in_changes_between_members_as_percent_of_their_mean_size": 7.7}, "r²SCAN+rVV10 against rev-vdW-DF2": {"on_each_member's_sign": {"agree": 3, "disagree": 0}, "on_each_pair's_order": {"agree": 2, "disagree": 0, "too_close_to_tell": 1}, "mean_difference": 0.04, "mean_absolute_difference_as_percent_of_the_mean_size": 5.0, "mean_absolute_difference_in_changes_between_members_as_percent_of_their_mean_size": 0.0}}}, {"quantity": "the barrier from the face to the shallow state, in eV", "methods_and_checks": ["Plane-wave PAW DFT in VASP 6.6.1, with its usual datasets at 450 eV. rev-vdW-DF2 made the structures, from the proposals of the learned potential PET-MAD. RPBE, BEEF-vdW and r²SCAN+rVV10 are single points on those, with all lengths scaled to each one's own lattice. The face is an ideal one, in a small cell with no other defect, and energies are electronic unless they say otherwise. The shallow zone is the first 2 to 3 Å under the face, and the deep one the next as many. The values are for one atom going under, while any others stay on the face. Our check against measurements, mostly quoted ones, had only lone atoms in pure metals, with no halogen and only two on a lattice site. It added the interstitials' zero-point energies. For the deepest H's energy against the enthalpy of solution in the bulk, in 14 cases (H), rev-vdW-DF2 was off by a mean 0.11 eV (24% of their mean size), and by 21% in the changes between them, which met our mark. The first figure is 42% in RPBE, 52% in BEEF-vdW and 23% in r²SCAN+rVV10. For the face's state against the deepest, beside the enthalpy of segregation, in 15 cases (C, S, Si and H), rev-vdW-DF2 was off by a mean 0.29 eV (23% of their mean size), and by 56% in the changes between them, which missed our mark. The first figure is 25% in RPBE, 25% in BEEF-vdW and 30% in r²SCAN+rVV10. Those on a lattice site were off by 0.70 eV (50%) and 0.75 eV (79%), against measurements that we had marked beforehand as weak. For the barriers against measured ones, most of which are of diffusion in the bulk and were set beside the inner hop's, in 15 cases (C, H, N and O), rev-vdW-DF2 was off by a mean 0.24 eV (18% of their mean size), and by 34% in the changes between them, which missed our mark. The first figure is 17% in RPBE, 19% in BEEF-vdW and 19% in r²SCAN+rVV10."], "members": [{"member": "1.8 on each nm²", "rev-vdW-DF2": 0.79, "RPBE": 0.71, "BEEF-vdW": 0.72, "r²SCAN+rVV10": 0.81}, {"member": "10.6 on each nm²", "rev-vdW-DF2": 0.83, "RPBE": 0.73, "BEEF-vdW": 0.75, "r²SCAN+rVV10": 0.85}, {"member": "14.2 on each nm²", "rev-vdW-DF2": 0.83, "RPBE": 0.73, "BEEF-vdW": 0.75, "r²SCAN+rVV10": 0.86}], "agreement": {"margin": 0.05, "all methods": {"on_each_member's_sign": {"agree": 3, "disagree": 0}, "on_each_pair's_order": {"agree": 0, "disagree": 0, "too_close_to_tell": 3}}, "RPBE against rev-vdW-DF2": {"on_each_member's_sign": {"agree": 3, "disagree": 0}, "on_each_pair's_order": {"agree": 0, "disagree": 0, "too_close_to_tell": 3}, "mean_difference": -0.0933, "mean_absolute_difference_as_percent_of_the_mean_size": 11.4, "mean_absolute_difference_in_changes_between_members_as_percent_of_their_mean_size": null}, "BEEF-vdW against rev-vdW-DF2": {"on_each_member's_sign": {"agree": 3, "disagree": 0}, "on_each_pair's_order": {"agree": 0, "disagree": 0, "too_close_to_tell": 3}, "mean_difference": -0.0767, "mean_absolute_difference_as_percent_of_the_mean_size": 9.4, "mean_absolute_difference_in_changes_between_members_as_percent_of_their_mean_size": null}, "r²SCAN+rVV10 against rev-vdW-DF2": {"on_each_member's_sign": {"agree": 3, "disagree": 0}, "on_each_pair's_order": {"agree": 0, "disagree": 0, "too_close_to_tell": 3}, "mean_difference": 0.0233, "mean_absolute_difference_as_percent_of_the_mean_size": 2.9, "mean_absolute_difference_in_changes_between_members_as_percent_of_their_mean_size": null}}}, {"quantity": "the barrier from the shallow state to the deep state, in eV", "methods_and_checks": ["Plane-wave PAW DFT in VASP 6.6.1, with its usual datasets at 450 eV. rev-vdW-DF2 made the structures, from the proposals of the learned potential PET-MAD. RPBE, BEEF-vdW and r²SCAN+rVV10 are single points on those, with all lengths scaled to each one's own lattice. The face is an ideal one, in a small cell with no other defect, and energies are electronic unless they say otherwise. The shallow zone is the first 2 to 3 Å under the face, and the deep one the next as many. The values are for one atom going under, while any others stay on the face. Our check against measurements, mostly quoted ones, had only lone atoms in pure metals, with no halogen and only two on a lattice site. It added the interstitials' zero-point energies. For the deepest H's energy against the enthalpy of solution in the bulk, in 14 cases (H), rev-vdW-DF2 was off by a mean 0.11 eV (24% of their mean size), and by 21% in the changes between them, which met our mark. The first figure is 42% in RPBE, 52% in BEEF-vdW and 23% in r²SCAN+rVV10. For the face's state against the deepest, beside the enthalpy of segregation, in 15 cases (C, S, Si and H), rev-vdW-DF2 was off by a mean 0.29 eV (23% of their mean size), and by 56% in the changes between them, which missed our mark. The first figure is 25% in RPBE, 25% in BEEF-vdW and 30% in r²SCAN+rVV10. Those on a lattice site were off by 0.70 eV (50%) and 0.75 eV (79%), against measurements that we had marked beforehand as weak. For the barriers against measured ones, most of which are of diffusion in the bulk and were set beside the inner hop's, in 15 cases (C, H, N and O), rev-vdW-DF2 was off by a mean 0.24 eV (18% of their mean size), and by 34% in the changes between them, which missed our mark. The first figure is 17% in RPBE, 19% in BEEF-vdW and 19% in r²SCAN+rVV10."], "members": [{"member": "1.8 on each nm²", "rev-vdW-DF2": 0.59, "RPBE": 0.55, "BEEF-vdW": 0.54, "r²SCAN+rVV10": 0.61}, {"member": "10.6 on each nm²", "rev-vdW-DF2": 0.53, "RPBE": 0.5, "BEEF-vdW": 0.49, "r²SCAN+rVV10": 0.53}, {"member": "14.2 on each nm²", "rev-vdW-DF2": 0.5, "RPBE": 0.47, "BEEF-vdW": 0.46, "r²SCAN+rVV10": 0.5}], "agreement": {"margin": 0.05, "all methods": {"on_each_member's_sign": {"agree": 3, "disagree": 0}, "on_each_pair's_order": {"agree": 1, "disagree": 0, "too_close_to_tell": 2}}, "RPBE against rev-vdW-DF2": {"on_each_member's_sign": {"agree": 3, "disagree": 0}, "on_each_pair's_order": {"agree": 1, "disagree": 0, "too_close_to_tell": 2}, "mean_difference": -0.0333, "mean_absolute_difference_as_percent_of_the_mean_size": 6.2, "mean_absolute_difference_in_changes_between_members_as_percent_of_their_mean_size": 11.1}, "BEEF-vdW against rev-vdW-DF2": {"on_each_member's_sign": {"agree": 3, "disagree": 0}, "on_each_pair's_order": {"agree": 1, "disagree": 0, "too_close_to_tell": 2}, "mean_difference": -0.0433, "mean_absolute_difference_as_percent_of_the_mean_size": 8.0, "mean_absolute_difference_in_changes_between_members_as_percent_of_their_mean_size": 11.1}, "r²SCAN+rVV10 against rev-vdW-DF2": {"on_each_member's_sign": {"agree": 3, "disagree": 0}, "on_each_pair's_order": {"agree": 2, "disagree": 0, "too_close_to_tell": 1}, "mean_difference": 0.00667, "mean_absolute_difference_as_percent_of_the_mean_size": 1.2, "mean_absolute_difference_in_changes_between_members_as_percent_of_their_mean_size": 22.2}}}]}